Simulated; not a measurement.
{"formula": "TiNI", "space_group": "Pmmn", "property": "point defect", "of": {"defect": "Nb on Ti's site"}, "method": {"name": "HSE06 supercell at one k-point, with the atoms held where r²SCAN+rVV10 left them after a search in PBEsol, and corrected for its size", "program": "VASP 6.6.1, with our DFT code for the band gap and the permittivities, and pydefect 0.10.1 for the correction", "known_error": "Twenty donors' levels were 0.13 eV from measured ones on average, but the eight deeper than 0.1 eV were 0.3 off and the worst 1.2; those tests had no host whose gap r²SCAN closes."}, "notes": ["VASP then ran HSE06 on two of the defect's structures and on the perfect cell, with the atoms held. Those are the states that were stable in r²SCAN or might become so, with any other spin that lay lowest in PBEsol but that neither of the two could hold, and the hybrid hasn't tested any other charge. The valence-band top is the perfect cell's highest level, moved by r²SCAN's step from its k-point to the true top, and the gap of 0.5 eV is HSE06's by our DFT code. Spin–orbit coupling is left out, and may narrow that gap by up to a few tenths of an eV.", "A shallow level's depth isn't the hybrid's own, since the model takes its mass and permittivity from the study in r²SCAN."], "caution": "Some of these results are doubtful; see the notes after them.", "values": {"host_band_gap_eV": 0.55, "stable_charges": [1, 0], "transition_levels": [{"charges": "+1/0", "above_valence_band_eV": 0.55, "below_conduction_band_eV": 0.0, "kind": "shallow donor"}]}, "structure": {"origin_choice": 2, "cell": {"a": 3.521, "b": 3.928, "c": 9.026}, "sites": [["Ti", "2a", 0.25, 0.25, 0.0777], ["N", "2b", 0.25, 0.75, 0.0342], ["I", "2b", 0.25, 0.75, 0.6796]], "relaxed_in": "r²SCAN+rVV10", "starting_structure": "a measured one from the Crystallography Open Database"}, "ground_state": {"method": "r²SCAN+rVV10", "program": "our DFT code", "energy_above_hull_meV_per_atom": 0, "magnetic_order": "none"}, "notes_on_the_results": {"notes": ["Charges from +1 to −1 were calculated, in a supercell of 48 atoms whose images lie 10.6 Å apart. There, at one mean-value k-point, away from Γ, VASP relaxed ten defect structures with PBEsol, and then, with r²SCAN+rVV10, the best at each charge that the defect held. A relaxation stops, often at its first step in the second functional, once it is predicted to gain under 4 meV more in the first or 8 meV in the second, and that gain is counted. One that runs out of steps may have up to 50 meV left. The size correction (after Kumagai and Oba) uses a static permittivity of 7 to 73 by axis, from our DFT code's perturbation theory with r²SCAN. That functional gives this crystal a direct gap of only 0.07 eV, so the permittivity is a rough one, from a coarse k-mesh that avoids the points of high symmetry.", "As the Fermi level rises through the gap, the defect's charge goes from +1 to 0. (+1/0) is shallow: no deeper state of its electron was found, and a hydrogen-like model with a calculated band mass of 0.31 free-electron masses binds it by under 0.01 eV. No negative state was found to be stable in the gap.", "Counting from the valence-band top, the study from r²SCAN+rVV10's energies, in the same gap, has (+1/0) shallow, under 0.01 eV from the conduction-band bottom by a hydrogen-like model.", "At a charge of +1, it has 4 N at 2.05 Å and 2 I at 2.82 Å, where Ti had 4 N at 2.00 to 2.03 Å and 2 I at 2.81 Å.", "In HSE06 some of the charge is in a band at a charge of 0, so that state is left out.", "Where Nb has a partly filled d or f shell, its levels are less sure, since its structures and spins come from semilocal functionals, and a hybrid too can misplace such a shell. At a charge of −1 the extra electrons spread widely from each of the search's usual starting structures that settled in PBEsol, whose conduction band lies too low. So four distorted starting structures were relaxed again at a k-point where that band lies 0.65 eV higher. None gave a settled structure with those electrons localised in the gap. A DX centre isn't ruled out.", "These further numbers aren't settled. A state at a charge of 0 isn't counted, since some of the charge is in a band. If it is counted, then by HSE06's own states, at +1 and 0, (+1/0) lies 0.18 eV inside the conduction band. The energy of so spread an electron depends on the cell. At its one k-point, the perfect crystal's lowest empty level lies 0.50 eV above the conduction-band bottom, and the electron gains up to 0.13 eV by exchange with itself.", "With so narrow a gap in r²SCAN the bands are far from parabolic, so the band mass is rough, and so is a shallow level's depth. Only the nearest neighbours are listed, so longer bonds may be left out.", "The remaining notes are on the crystal's structure and ground state.", "In r²SCAN+rVV10, a gap as narrow as this crystal's is often half the real one, or less."]}, "run_times": {"this_property": ["Our DFT code, r²SCAN single point, 2 runs (6 atoms): 8 s (80 k-points) and 13 s (720 k-points) on 4 vCPUs (AMD EPYC).", "Our DFT code, r²SCAN single point with band energies (6 atoms, 336 k-points, bands at 303 k-points): 7 s on 16 vCPUs (AMD EPYC).", "Our DFT code, r²SCAN single point with band energies, 2 runs (6 atoms, 336 k-points): 9 s (bands at 4 k-points) and 14 s (bands at 15 k-points) on 4 vCPUs (AMD EPYC).", "Our DFT code, HSE06 single point with band energies, 2 runs (6 atoms, 120 k-points): 52 s (bands at 2 k-points) and 69 s (bands at 4 k-points) on 16 vCPUs (AMD EPYC).", "Our DFT code, HSE06 single point (6 atoms, 120 k-points): 35 s on 16 vCPUs (AMD EPYC).", "Our DFT code, r²SCAN single point with band energies (6 atoms, 160 k-points, bands at 4 k-points): 9 s on 4 vCPUs (AMD EPYC).", "Our DFT code, r²SCAN DFPT permittivity and Born charges with their ground state (6 atoms, 64 k-points): 3.2 min on 4 vCPUs (AMD EPYC).", "Our DFT code, r²SCAN DFPT Γ-point phonons with their ground state (6 atoms, 64 k-points): 6.9 min on 4 vCPUs (AMD EPYC).", "pydefect, finite-size charge corrections, 10 runs: 2 to 3 s each on 4 vCPUs (AMD EPYC), summing to 27 s.", "Its runs, timed or not, include those on the perfect crystal, and the semilocal search for the defect's structures."]}}